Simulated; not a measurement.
{"formula": "PdPtS2", "space_group": "Pmna", "property": "phonon spectrum", "method": {"name": "harmonic phonons by finite displacements in r²SCAN", "program": "The DFT code for the forces and phonopy 4.13 for the interpolation, with our own scripts for the force constants and sums", "known_error": "In our tests of r²SCAN on insulators without moments, the highest optical frequency at Γ, without any longitudinal shift, was typically 1.3% from the measured one (91 crystals) and the entropy at 298 K 1.2% (62), with nine in ten within about 6 and 4%, but one soft polar mode was 30% too low."}, "notes": ["The force constants are from frozen waves at 8 distinct wavevectors, on a superlattice that is at least 9 Å across.", "On a superlattice under 10 Å across the displacements may be off by 5% or more, since it has few of the long waves on which they rest.", "The sums over the modes are given whether or not the crystal survives to each temperature, and leave out anharmonicity and thermal expansion.", "An instability between the calculated wavevectors could be missed, as could a weak one to a uniform strain.", "The Debye temperature is that of a Debye spectrum with the same mean frequency, and can lie far from the usual one, which rests on the sound waves.", "The dispersion's lines are in the reciprocal axes of the conventional cell, and run from Γ up to the wave that doubles the primitive cell. A point with * is interpolated, which is least sure for the lowest branches, and can make a real mode imaginary. On a superlattice under 10 Å across, a low mode with * can be off by half or more, as one was in our test of HfVGe. Without the LO–TO splitting, its longitudinal modes may be too low at ζ = 0, and any interpolated point is less sure.", "Wavevectors q are in the reciprocal axes of the conventional cell.", "The values leave out spin–orbit coupling.", "The remaining notes are on the crystal's structure and ground state.", "The ground state's two gaps alone don't show whether spin–orbit coupling has inverted the bands."], "caution": "Some of these results are doubtful; see the notes after them.", "structure": {"cell": {"a": 6.145, "b": 4.956, "c": 4.927}, "sites": [["Pd", "2a", 0, 0, 0], ["Pt", "2c", 0.5, 0.5, 0], ["S", "4g", 0.25, 0.252, 0.25]], "relaxed_in": "r²SCAN", "starting_structure": "a calculated one, made by putting other elements into a structure from the Materials Project or the Crystallography Open Database and relaxing it with the learned potential PET-OMat"}, "values": {"has_imaginary_modes": false, "highest_frequency_cm-1": 447, "optical_frequencies_at_gamma_cm-1": [44, 109, 109, 126, 146, 154, 185, 189, 209, 295, 301, 348, 353, 358, 366, 367, 391, 392, 393, 406, 447], "frequencies_at_zone_boundary_cm-1": {"q = (1/2, 0, 0)": [32, 32, 85, 85, 97, 97, 126, 126, 156, 156, 191, 191, 327, 327, 340, 340, 345, 345, 377, 377, 386, 386, 420, 420], "q = (0, 1/2, 1/2)": [39, 39, 87, 87, 106, 106, 112, 112, 140, 140, 200, 200, 318, 318, 336, 336, 351, 351, 376, 376, 392, 392, 425, 425], "q = (1/2, 1/2, 1/2)": [50, 50, 73, 73, 114, 114, 116, 116, 161, 161, 199, 199, 302, 302, 346, 346, 371, 371, 387, 387, 404, 404, 404, 404], "q = (0, 1/2, 0)": [63, 70, 73, 95, 98, 112, 116, 139, 143, 148, 176, 179, 326, 328, 333, 338, 359, 370, 370, 373, 376, 381, 418, 438], "q = (0, 0, 1/2)": [67, 67, 83, 83, 105, 105, 121, 121, 165, 165, 166, 166, 326, 326, 335, 335, 364, 364, 371, 371, 378, 378, 430, 430], "q = (1/2, 0, 1/2)": [76, 76, 89, 89, 109, 109, 136, 136, 137, 137, 172, 172, 334, 334, 339, 339, 366, 366, 367, 367, 391, 391, 413, 413], "q = (1/2, 1/2, 0)": [79, 79, 85, 85, 113, 113, 120, 120, 160, 160, 161, 161, 332, 332, 340, 340, 359, 359, 371, 371, 400, 400, 407, 407]}, "dispersion_cm-1": {"(ζ, 0, 0)": {"ζ = 0": [0, 0, 0, 44, 109, 109, 126, 146, 154, 185, 189, 209, 295, 301, 348, 353, 358, 366, 367, 391, 392, 393, 406, 447], "ζ = 1/8*": [13, 13, 41, 48, 107, 107, 124, 144, 153, 185, 187, 207, 298, 304, 346, 348, 350, 372, 374, 387, 389, 394, 404, 445], "ζ = 1/4*": [23, 24, 58, 78, 101, 102, 116, 140, 151, 180, 186, 202, 308, 313, 337, 337, 356, 376, 379, 380, 382, 397, 400, 439], "ζ = 3/8*": [30, 30, 71, 95, 97, 105, 108, 135, 150, 169, 188, 196, 323, 326, 329, 330, 360, 360, 368, 384, 385, 388, 410, 430], "ζ = 1/2": [32, 32, 85, 85, 97, 97, 126, 126, 156, 156, 191, 191, 327, 327, 340, 340, 345, 345, 377, 377, 386, 386, 420, 420]}, "(0, ζ, 0)": {"ζ = 0": [0, 0, 0, 44, 109, 109, 126, 146, 154, 185, 189, 209, 295, 301, 348, 353, 358, 366, 367, 391, 392, 393, 406, 447], "ζ = 1/8*": [14, 24, 33, 47, 108, 112, 125, 146, 149, 181, 188, 206, 298, 304, 348, 354, 359, 364, 365, 389, 390, 392, 408, 446], "ζ = 1/4*": [32, 45, 55, 63, 109, 119, 122, 134, 147, 168, 185, 197, 305, 312, 345, 357, 358, 361, 363, 384, 387, 388, 412, 443], "ζ = 3/8*": [55, 59, 66, 87, 111, 113, 117, 131, 147, 153, 181, 184, 315, 323, 338, 348, 359, 363, 368, 377, 382, 383, 416, 440], "ζ = 1/2": [63, 70, 73, 95, 98, 112, 116, 139, 143, 148, 176, 179, 326, 328, 333, 338, 359, 370, 370, 373, 376, 381, 418, 438]}, "(0, 0, ζ)": {"ζ = 0": [0, 0, 0, 44, 109, 109, 126, 146, 154, 185, 189, 209, 295, 301, 348, 353, 358, 366, 367, 391, 392, 393, 406, 447], "ζ = 1/8*": [14, 24, 33, 47, 109, 111, 126, 142, 155, 181, 187, 205, 298, 303, 348, 354, 358, 363, 366, 389, 390, 391, 408, 446], "ζ = 1/4*": [33, 46, 54, 65, 109, 118, 122, 129, 157, 171, 180, 196, 307, 308, 346, 357, 357, 360, 363, 385, 386, 387, 414, 442], "ζ = 3/8*": [56, 62, 62, 89, 108, 111, 117, 126, 160, 161, 172, 181, 317, 319, 339, 346, 361, 363, 365, 378, 381, 381, 422, 437], "ζ = 1/2": [67, 67, 83, 83, 105, 105, 121, 121, 165, 165, 166, 166, 326, 326, 335, 335, 364, 364, 371, 371, 378, 378, 430, 430]}}, "density_of_states": {"bin_width_cm-1": 25, "percent_of_modes": [0, 2, 9, 6, 13, 5, 8, 6, 0, 0, 0, 0, 6, 10, 13, 12, 6, 3]}, "mean_frequency_cm-1": 242, "mean_frequency_by_element_cm-1": {"Pd": 156, "Pt": 123, "S": 345}, "debye_temperature_of_the_mean_frequency_K": 465, "widest_gap_cm-1": 86, "branch_groups": [{"branches": 12, "range_cm-1": [0, 209], "kinetic_energy_percent": {"Pt": 47, "Pd": 44}}, {"branches": 12, "range_cm-1": [295, 447], "kinetic_energy_percent": {"S": 91}}], "zero_point_energy_meV_per_atom": 45.1, "vibrational_free_energy_meV_per_atom": {"50 K": 45, "100 K": 41, "200 K": 26, "298 K": 2, "600 K": -113, "1000 K": -323}, "vibrational_entropy_J_per_K_mol_atoms": {"50 K": 3.1, "100 K": 9.0, "200 K": 19.6, "298 K": 27.8, "600 K": 43.9, "1000 K": 56.4}, "isochoric_heat_capacity_J_per_K_mol_atoms": {"50 K": 5.7, "100 K": 11.6, "200 K": 18.9, "298 K": 21.8, "600 K": 24.1, "1000 K": 24.6}, "isochoric_specific_heat_at_298_K_J_per_g_K": 0.238, "mean_on_site_force_constant_N_per_m": {"Pd": 199, "Pt": 241, "S": 237}, "rms_displacement_along_one_axis_at_298_K_Å": {"Pd": 0.084, "Pt": 0.077, "S": 0.078}, "rms_displacement_along_one_axis_at_0_K_Å": {"Pd": 0.037, "Pt": 0.031, "S": 0.043}, "rms_displacement_by_axis_at_298_K_Å": {"Pd": {"a": 0.069, "b": 0.091, "c": 0.091}, "Pt": {"a": 0.067, "b": 0.083, "c": 0.082}, "S": {"a": 0.068, "b": 0.083, "c": 0.083}}}, "ground_state": {"method": "r²SCAN", "program": "dft", "energy_above_hull_meV_per_atom": 2, "magnetic_order": "none"}, "notes_on_the_results": {"notes": ["With so small a gap the electrons are smeared by 0.15 eV, as a metal's are, which can put some of them across it.", "The band gap in r²SCAN is too small for Born charges, so the LO–TO splitting is left out near Γ, and the top of each band of modes may be too low. So may the highest frequency, and any gap between the bands may be too wide or not be real.", "The zone's boundary is listed only where a wave doubles the cell. The softest mode there has 48% of its kinetic energy on Pt, 26% on Pd and 26% on S. S moves furthest.", "The remaining notes are on the crystal's structure and ground state.", "In r²SCAN, a gap as narrow as this crystal's is often half the real one, or less."]}, "run_times": {"this_property": ["r²SCAN single point (8 atoms, 576 k-points): 25 s on 4 vCPUs (AMD EPYC).", "r²SCAN single point, 39 runs: from 13 s (8 atoms, 576 k-points) to 65 s (16 atoms, 288 k-points) on 16 vCPUs, summing to 20 min.", "phonopy, phonon spectrum and thermal properties from given force constants (8 atoms): 3 s on 4 vCPUs (AMD EPYC).", "phonopy, phonon density of states from given force constants (8 atoms): 2 s on 4 vCPUs (AMD EPYC).", "phonopy, phonon dispersion from given force constants (8 atoms): 2 s on 4 vCPUs (AMD EPYC).", "Together these used 5.4 vCPU-hours."]}}